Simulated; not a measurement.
{"formula": "K2CuNbSe4", "space_group": "Fddd", "property": "effective masses", "method": {"name": "r²SCAN+rVV10 without spin–orbit coupling or phonons, as the bare bands' conductivity masses, averaged over each edge's carriers at 300 K", "program": "The DFT code and BoltzTraP2 26.3.1", "known_error": "In our tests against HSE06 with spin–orbit coupling, r²SCAN's mean masses were 8% off for the electrons of 12 semiconductors and 13% off for the holes of nine, which were mostly too light."}, "notes": ["A carrier's mass is the harmonic mean over directions.", "The distance to the next band is the least at one k-point, among the states within 0.1 eV of the edge.", "Coordinates of k are in the reciprocal axes of the conventional cell.", "The remaining notes are on the crystal's structure and ground state.", "r²SCAN+rVV10 puts Cu's and Ag's filled d levels too high, so such a compound's gap is typically 0.6 to 1.1 eV too narrow, and can close."], "structure": {"origin_choice": 2, "cell": {"a": 5.709, "b": 13.387, "c": 23.793}, "sites": [["K", "16g", 0.125, 0.125, 0.4451], ["Cu", "8a", 0.125, 0.125, 0.125], ["Nb", "8b", 0.125, 0.125, 0.625], ["Se", "32h", 0.1213, 0.2707, 0.9327]], "relaxed_in": "r²SCAN+rVV10", "starting_structure": "a calculated one from the Materials Project"}, "values": {"electron_mass_mₑ": 1.6, "electron_masses_by_direction_mₑ": {"along a": 0.94, "along b": 1.4, "along c": 12}, "electron_density_of_states_mass_mₑ": 3.0, "effective_density_of_conduction_states_at_300_K_per_cm3": 1.3e+20, "conduction_bottom_at": "near k = (0, 0, 0.67)", "distance_to_the_next_conduction_band_eV": 0.0, "hole_mass_mₑ": 1.9, "hole_masses_by_direction_mₑ": {"along a": 0.9, "along b": 2.5, "along c": 17}, "hole_density_of_states_mass_mₑ": 5.3, "effective_density_of_valence_states_at_300_K_per_cm3": 3.1e+20, "valence_top_at": "near k = (0.47, 0, 0)", "distance_to_the_next_valence_band_eV": 0.0}, "ground_state": {"method": "r²SCAN+rVV10", "program": "dft", "energy_above_hull_meV_per_atom": 0, "magnetic_order": "none"}, "run_times": {"this_property": ["r²SCAN+rVV10 single point with band energies, 5 runs (16 atoms, 20 k-points): from 11 s (bands at 40 k-points) to 39 s (bands at 226 k-points) on 16 vCPUs (AMD EPYC), summing to 2.4 min.", "r²SCAN+rVV10 single point with band energies (16 atoms, 20 k-points, bands at 1 k-point): 12 s on 4 vCPUs (AMD EPYC).", "BoltzTraP2, band interpolation and Boltzmann transport (16 atoms, 10 bands, 475 irreducible k-points): 8 s on 4 vCPUs (AMD EPYC).", "Together these used 40 vCPU-minutes."]}}